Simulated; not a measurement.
{"reaction": "WO2(NMe2)2 → WO2(NMe2) + NMe2", "what": "Loss of NMe2 from bis(dimethylamido)dioxotungsten as a radical, in the gas", "ligands": {"NMe2": "dimethylamido"}, "about": "Each species is calculated as one uncharged molecule in vacuum, in its lowest form found, whatever its form in a real solid, liquid or vapour. Molecules are chosen to fill series, and some have never been made.", "series": ["Loss of NMe2 from MO2(NMe2)2 as a radical, in the gas", "Loss of X from WO2X2 as a radical, in the gas"], "method": {"program": "The DFT code, in Gaussian basis sets, with all electrons and scalar relativity (X2C).", "structures": "Shapes, conformers and spins were searched with the learned potential OrbMol-v2. The lowest few of each spin were then relaxed in PBE0-D3(BJ), which also gave the harmonic vibrations. That used x2c-TZVPPall on C and H, and the energies' basis on other atoms.", "energies": "Single points on those structures, each with a search for lower electronic states, in x2c-TZVPPall (quadruple zeta from K on) with added diffuse functions, and with no counterpoise correction. Open shells are unrestricted, and so is a singlet where that lowers it. Each species has the spin that is lowest in ωB97M-V, which is the main method. ωB97M(2) is a double hybrid. Its second-order term can fail badly for a partly filled d shell, above all in the first row.", "CCSD(T)": "On restricted Hartree–Fock orbitals, in x2c-TZVPPall, plus MP2's change on going to x2c-QZVPPall with added diffuse functions. Hf to Hg instead have cc-pwCVTZ-PP and cc-pwCVQZ-PP, with core potentials. The valence is correlated, with any shells just under it, and the rest is frozen. It isn't extrapolated to a complete basis.", "thermal_terms": "An ideal gas at 1 bar, of rigid rotors with PBE0-D3(BJ)'s unscaled harmonic vibrations. The entropy of modes under about 100 cm⁻¹ is damped by Grimme's formula. Only one conformer counts, so entropies and free energies of floppy molecules are rough. All the methods share these terms, and the spin–orbit shift.", "charges_and_bond_orders": "Intrinsic charges and spin populations come from the DFT code's own form of intrinsic atomic orbitals, and bond orders are Wiberg–Mayer indices in similar orbitals.", "spin_orbit_coupling": "Its shift is that of self-consistent two-component PBE0, in a triple-zeta basis with spin–orbit core potentials on heavy atoms. A light degenerate radical has its first-order lowering instead, and a free F, Cl or Br atom has its hydride's shift plus that lowering (an atom's from the DFT code's built-in PBE atom)."}, "check_against_measurements": "This reaction counts as unchecked, as the check had too few cases like it. On 30 measured transition metals' bond enthalpies (nearly all to F, Cl or methyl, and none of them to Zr or Hf), ωB97M-V is off by a mean of 18 kJ/mol (4.8%), and passes the marks that were set beforehand.", "check_of_the_search": "Of 139 random reactions that were searched again, with 2.5 times the effort and other random starts, 0 of 263 species and 2 of 32 saddles came out over 4 kJ/mol lower. The largest fall in a barrier was 41 kJ/mol (13%). The reaction enthalpies moved by a mean of 0.1 kJ/mol (0.04%). That leaves out 1 whose repeat hadn't ended.", "products_less_reactants": {"enthalpy_at_298_K_kJ_per_mol": {"ωB97M-V": 361.4, "PBE0-D3(BJ)": 359.8, "r²SCAN-D4": 353.3, "ωB97M(2)": 375.6, "CCSD(T)": 370.1}, "agreement": "The 5 values agree on its sign. They span 22 kJ/mol, or 6% of ωB97M-V's.", "its_parts_kJ_per_mol": {"ωB97M-V electronic energy": 373.8, "spin–orbit shift": -0.5, "PBE0-D3(BJ) zero-point energy": -13.8, "heating to 298 K": 1.9}, "PBE0-D3(BJ)_entropy_at_298_K_J_per_mol_K": 201, "ωB97M-V_Gibbs_energy_at_1_bar_kJ_per_mol": {"298 K": 302, "500 K": 260, "700 K": 220}, "D3(BJ)_dispersion's_part_of_PBE0's_value_kJ_per_mol": 16.3}, "the_broken_bond_in_PBE0-D3(BJ)": {"ligand": "NMe2", "distances_Å": {"W–N": 1.936}, "bond_order": 0.94, "relaxed_force_constant_N_per_m": 415, "ligand's_intrinsic_charge_e": -0.23, "ligand's_Bader_charge_e": -0.42, "electronic_energy_to_part_the_unrelaxed_fragments_kJ_per_mol": 392, "their_relaxation_afterwards_kJ_per_mol": {"the rest": -18, "the ligand": -2}}, "ceilings_on_the_rate": {"method": "A rough ceiling, as no path was searched: the equilibrium constant, times the rate at which the two products would rejoin if every collision of hard spheres 5 Å across did so, and at most kT/h. A barrier to rejoining, a change of spin or the need to line up makes the real rate lower, perhaps by powers of ten. It's the forward rate alone, in the high-pressure limit, so a small molecule at a reactor's pressure can be far slower, and a surface far faster. The rates aren't checked against measurements, and an error of 10 kJ/mol changes one 8-fold at 300 °C. The methods share their entropies, whose error can be tenfold too, and isn't in the spread.", "200 °C": {"log10_of_the_rate_per_s": {"ωB97M-V": -19.6, "PBE0-D3(BJ)": -19.4, "r²SCAN-D4": -18.7, "ωB97M(2)": -21.1, "CCSD(T)": -20.5}, "spread_across_methods_in_powers_of_ten": 2.5, "in_ωB97M-V": {"set_by": "the products' parting", "ΔH_kJ_per_mol": 360, "log10_of_the_prefactor_of_exp(−ΔH/RT)_per_s": 20.2}}, "300 °C": {"log10_of_the_rate_per_s": {"ωB97M-V": -12.6, "PBE0-D3(BJ)": -12.5, "r²SCAN-D4": -11.9, "ωB97M(2)": -13.9, "CCSD(T)": -13.4}, "spread_across_methods_in_powers_of_ten": 2.0, "in_ωB97M-V": {"set_by": "the products' parting", "ΔH_kJ_per_mol": 359, "log10_of_the_prefactor_of_exp(−ΔH/RT)_per_s": 20.1}}, "400 °C": {"log10_of_the_rate_per_s": {"ωB97M-V": -7.8, "PBE0-D3(BJ)": -7.7, "r²SCAN-D4": -7.2, "ωB97M(2)": -8.9, "CCSD(T)": -8.5}, "spread_across_methods_in_powers_of_ten": 1.7, "in_ωB97M-V": {"set_by": "the products' parting", "ΔH_kJ_per_mol": 358, "log10_of_the_prefactor_of_exp(−ΔH/RT)_per_s": 20.0}}}, "species": [{"species": "WO2(NMe2)2", "name": "bis(dimethylamido)dioxotungsten", "formula": "C4H12N2O2W", "spin": "singlet", "starts_relaxed": {"by the learned potential": 32, "by DFT, until clearly higher": 1}, "in_PBE0-D3(BJ)": {"bonds_to_the_centre": [{"ligand": "O", "count": 2, "distances_Å": {"W–O": 1.712}, "bond_order": 1.72, "relaxed_force_constant_N_per_m": 832, "ligand's_intrinsic_charge_e": -0.65}, {"ligand": "NMe2", "count": 2, "distances_Å": {"W–N": 1.936}, "bond_order": 0.94, "relaxed_force_constant_N_per_m": 415, "ligand's_intrinsic_charge_e": -0.23}], "angles_degrees": {"N–W–N": [110], "N–W–O": [108], "O–W–O": [115]}, "centre's_charge_e": {"intrinsic": 1.77, "Bader": 2.78}, "dipole_moment_D": 5.03, "highest_filled_level_eV": -6.64, "orbital_gap_eV": 5.77, "zero_point_energy_kJ_per_mol": 448.4, "entropy_at_298_K_J_per_mol_K": 463, "strongest_harmonic_infrared_bands_[cm⁻¹,km/mol]": [[979, 195], [1006, 404], [1306, 86], [3003, 308], [3051, 112]], "atoms_Å": "W 0.000 0.000 0.000; O 0.788 -0.668 1.366; O 0.839 1.276 -0.775; C -2.446 0.150 1.712; N -1.713 0.686 0.586; C -2.411 1.758 -0.092; H -1.855 -0.602 2.234; H -3.387 -0.310 1.387; H -2.689 0.948 2.424; H -3.350 1.401 -0.532; H -2.653 2.561 0.613; H -1.795 2.178 -0.886; C -0.403 -2.808 -0.928; N -0.245 -1.418 -1.296; C -0.338 -1.189 -2.721; H 0.332 -3.428 -1.454; H -0.257 -2.944 0.143; H -1.403 -3.175 -1.192; H -0.142 -0.143 -2.958; H 0.398 -1.803 -3.255; H -1.333 -1.452 -3.099"}}, {"species": "WO2(NMe2)", "name": "(dimethylamido)dioxotungsten", "formula": "C2H6NO2W", "spin": "doublet", "⟨S²⟩_in_ωB97M-V": 0.756, "starts_relaxed": {"by the learned potential": 24, "by DFT, until clearly higher": 1}, "in_PBE0-D3(BJ)": {"bonds_to_the_centre": [{"ligand": "O", "count": 2, "distances_Å": {"W–O": 1.71}, "bond_order": 1.77, "relaxed_force_constant_N_per_m": 840, "ligand's_intrinsic_charge_e": -0.66}, {"ligand": "NMe2", "count": 1, "distances_Å": {"W–N": 1.924}, "bond_order": 1.05, "relaxed_force_constant_N_per_m": 418, "ligand's_intrinsic_charge_e": -0.18}], "angles_degrees": {"N–W–O": [118], "O–W–O": [117]}, "centre's_charge_e": {"intrinsic": 1.5, "Bader": 2.31}, "centre's_intrinsic_spin_population": 1.07, "dipole_moment_D": 5.76, "highest_filled_level_eV": -6.84, "orbital_gap_eV": 3.89, "zero_point_energy_kJ_per_mol": 231.8, "entropy_at_298_K_J_per_mol_K": 385, "strongest_harmonic_infrared_bands_[cm⁻¹,km/mol]": [[982, 220], [1006, 155], [1039, 42], [3021, 86], [3080, 33]], "atoms_Å": "W 0.000 0.000 0.000; O -0.808 -0.841 1.250; O -0.847 0.186 -1.473; C 2.695 0.168 -1.263; N 1.919 -0.124 -0.071; C 2.724 -0.682 1.001; H 3.196 -0.736 -1.625; H 2.056 0.553 -2.057; H 3.462 0.916 -1.038; H 3.226 -1.596 0.667; H 2.106 -0.920 1.866; H 3.492 0.037 1.307"}}, {"species": "NMe2", "name": "dimethylaminyl radical", "formula": "C2H6N", "smiles": "C[N]C", "spin": "doublet", "⟨S²⟩_in_ωB97M-V": 0.754}], "run_times": ["search over shapes, conformers and spins, with the learned potential OrbMol-v2, 3 runs (9 to 21 atoms): 11 to 136 s each on 4 vCPUs (AMD EPYC).", "PBE0-D3(BJ) relaxations and vibrations, in the DFT code, 2 runs (12 to 21 atoms): 239 to 473 s each on 8 vCPUs (AMD EPYC).", "single points in four functionals, with PBE0's charges and bond orders, in the DFT code, 2 runs (12 to 21 atoms): 117 to 212 s each on 8 vCPUs (AMD EPYC).", "PBE0-D3(BJ) relaxations and vibrations, in the DFT code (9 atoms): 16 s on 4 vCPUs (AMD EPYC).", "single points in four functionals, with PBE0's charges and bond orders, in the DFT code (9 atoms): 31 s on 4 vCPUs (AMD EPYC).", "PBE0 single points without and with spin–orbit coupling, in the DFT code (21 atoms): 16 s on 8 vCPUs (AMD EPYC).", "CCSD(T) in a triple-zeta basis, and MP2 in a quadruple-zeta one, in the DFT code (21 atoms): 731 s on 32 vCPUs (AMD EPYC).", "PBE0 single points without and with spin–orbit coupling, in the DFT code, 2 runs (9 to 12 atoms): 23 to 51 s each on 4 vCPUs (AMD EPYC).", "CCSD(T) in a triple-zeta basis, and MP2 in a quadruple-zeta one, in the DFT code (12 atoms): 840 s on 16 vCPUs (AMD EPYC).", "CCSD(T) in a triple-zeta basis, and MP2 in a quadruple-zeta one, in the DFT code (9 atoms): 28 s on 8 vCPUs (AMD EPYC).", "PBE0-D3(BJ) single points of the two unrelaxed fragments, in the DFT code (12 atoms): 17 s on 8 vCPUs (AMD EPYC)."]}